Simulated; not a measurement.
{"formula": "Ti3Sn2O10", "space_group": "Cmm2", "property": "Seebeck coefficient against doping and temperature", "of": {"carriers": "electrons"}, "method": {"name": "Boltzmann equation at a constant relaxation time, on HSE06's bands with spin–orbit coupling, as our own script fitted them to its levels and r²SCAN's", "program": "The DFT code and BoltzTraP2 26.3.1", "known_error": "In our only tests with gaps over 1 eV in r²SCAN, on three oxides and TiCoSb, whose gaps reach 2.2 eV, it fell short of all 14 measured coefficients, typically by a third. Our checks add no k-points between the lines that a note describes, so a value can occasionally be off by several times what they show, above all where many bands cross near an edge, as in a supercell."}, "notes": ["Each mass is that of one parabolic band with as many electrons and the same conductivity or Seebeck coefficient.", "The values without an axis are for grains of all orientations side by side.", "While one sign of carrier conducts, the coefficient depends on how the relaxation time changes with energy, and not on its length. The second set of values has scattering in proportion to the density of states, which in doped crystals missed measurements by more, nearly always falling short, and sometimes had the wrong sign.", "Doping only moves the Fermi level in the static crystal's bands, which is crude at 10²¹ per cm³. Phonon drag and polarons are left out, and whether the crystal can be so doped or so heated isn't calculated.", "The remaining notes are on the crystal's structure and ground state.", "The gap in r²SCAN is typically 20 to 30% too narrow, by our tests."], "caution": "Some of these results are doubtful; see the notes after them.", "values": {"net_doping_per_cm3": [1e+18, 1e+19, 1e+20, 1e+21], "seebeck_coefficient_microvolt_per_K": {"300 K": [-501, -305, -130, -46], "600 K": [-598, -401, -213, -88], "900 K": [-667, -470, -278, -124]}, "seebeck_coefficient_with_scattering_by_density_of_states_microvolt_per_K": {"300 K": [-446, -252, -82, 13], "600 K": [-532, -335, -146, -5], "900 K": [-589, -391, -197, -33]}, "seebeck_coefficient_by_axis_microvolt_per_K": {"a": {"300 K": [-492, -296, -120, -20], "600 K": [-586, -388, -200, -101], "900 K": [-672, -475, -286, -167]}, "b": {"300 K": [-505, -310, -137, -54], "600 K": [-613, -416, -228, -93], "900 K": [-680, -482, -289, -124]}, "c": {"300 K": [-500, -304, -126, -41], "600 K": [-587, -389, -199, -76], "900 K": [-650, -452, -260, -108]}}, "conductivity_over_relaxation_time_1e18_per_ohm_m_s": {"300 K": [0.027, 0.27, 2.5, 15], "600 K": [0.022, 0.22, 2.1, 14], "900 K": [0.017, 0.17, 1.7, 12]}, "conductivity_over_relaxation_time_by_axis_1e18_per_ohm_m_s": {"a": {"300 K": [0.012, 0.12, 1.1, 4.6], "600 K": [0.0093, 0.092, 0.84, 4.7], "900 K": [0.0071, 0.071, 0.67, 4.9]}, "b": {"300 K": [0.034, 0.34, 3.2, 26], "600 K": [0.03, 0.3, 2.9, 23], "900 K": [0.025, 0.25, 2.5, 19]}, "c": {"300 K": [0.034, 0.34, 3.2, 14], "600 K": [0.027, 0.27, 2.5, 14], "900 K": [0.02, 0.2, 1.9, 12]}}, "fermi_level_above_the_conduction_band_bottom_eV": {"300 K": [-0.09, -0.02, 0.06, 0.25], "600 K": [-0.23, -0.11, 0.02, 0.23], "900 K": [-0.41, -0.23, -0.05, 0.19]}, "conductivity_mass_in_electron_masses": {"300 K": [1.0, 1.1, 1.1, 1.9], "600 K": [1.3, 1.3, 1.4, 2.0], "900 K": [1.6, 1.6, 1.7, 2.3]}, "seebeck_mass_in_electron_masses": {"300 K": [1.1, 1.1, 1.1, 1.5], "600 K": [1.1, 1.1, 1.2, 1.6], "900 K": [1.3, 1.3, 1.3, 1.6]}, "highest_power_factor_over_relaxation_time_1e10_W_per_m_K2_s": {"300 K": 4.2, "600 K": 11, "900 K": 19}, "doping_at_that_power_factor_per_cm3": {"300 K": 8e+19, "600 K": 1e+21, "900 K": 7e+20}, "seebeck_coefficient_at_that_power_factor_microvolt_per_K": {"300 K": -145, "600 K": -88, "900 K": -140}, "with_a_coefficient_of_at_least_100_microvolt_per_K": {"highest_power_factor_over_relaxation_time_1e10_W_per_m_K2_s": {"600 K": 11}, "doping_at_that_power_factor_per_cm3": {"600 K": 3e+20}, "seebeck_coefficient_at_that_power_factor_microvolt_per_K": {"600 K": -136}}, "gap_of_these_bands_eV": 3.4}, "structure": {"cell": {"a": 6.591, "b": 6.597, "c": 15.296}, "sites": [["Ti", "2a", 0, 0, 0], ["Ti", "2a", 0, 0, 0.192], ["Ti", "2a", 0, 0, 0.3916], ["Ti", "2a", 0, 0, 0.591], ["Ti", "2b", 0, 0.5, 0.0917], ["Ti", "2b", 0, 0.5, 0.6894], ["Sn", "2a", 0, 0, 0.791], ["Sn", "2b", 0, 0.5, 0.2893], ["Sn", "2b", 0, 0.5, 0.4926], ["Sn", "2b", 0, 0.5, 0.8946], ["O", "4d", 0.297, 0, 0.3909], ["O", "4d", 0.2999, 0, 0.1869], ["O", "4d", 0.2999, 0, 0.5951], ["O", "4d", 0.3011, 0, 0.9993], ["O", "4d", 0.3088, 0, 0.7879], ["O", "4e", 0, 0.1876, 0.2906], ["O", "4e", 0, 0.1877, 0.4907], ["O", "4e", 0, 0.1913, 0.8978], ["O", "4e", 0, 0.1941, 0.0935], ["O", "4e", 0, 0.1994, 0.6858]], "relaxed_in": "r²SCAN", "starting_structure": "a calculated one from the Materials Project"}, "ground_state": {"method": "r²SCAN", "program": "dft", "energy_above_hull_meV_per_atom": 36, "magnetic_order": "none"}, "notes_on_the_results": {"notes": ["The bands are r²SCAN's, corrected by a fit to HSE06's own levels at 37 k-points. Near the edges the fit misses a point that is left out of it by about 4 meV, on average.", "The bands have a gap of 3.40 eV, against a gap of 2.20 eV in r²SCAN with spin–orbit coupling.", "The sums count the calculated bands' states within 1.2 eV of the band edges, with BoltzTraP2's limit on the Fermi function's argument (fd._FD_XMAX) set to 60. For the second set, our script finds the mean squared velocity at each energy in bins of 0.005 meV, on up to eight randomly shifted k-meshes.", "BoltzTraP2 interpolated the bands from 306 k-points that symmetry leaves distinct, and misses further points near the edges by about 1 meV. The crystal's lattice planes lie up to 15.3 Å apart, so each k-point near a band edge was put on a line of 16 across the zone, at right angles to those planes. As a check, the sums were repeated with lines of half as many, and with a Fourier series that is smoother from one line to the next, each time with other random shifts. That changes the given tables of Seebeck coefficients and conductivities by 2% or less, with a coefficient's size taken as at least 86 μV/K and at most 500.", "The highest power factor is sought among the dopings of 10¹⁷ to 10²¹ per cm³ that give the coefficient the carriers' own sign, and leave the Fermi level within 0.5 eV of the gap. At 600 K it is still rising at one of those limits. At 600 K its coefficient is under 100 μV/K in size, so the carriers' own conduction of heat would leave a poor thermoelectric."]}, "run_times": {"this_property": ["r²SCAN+SOC single point with band energies, 4 runs (30 atoms, 32 k-points): from 34 s (bands at 7 k-points) to 89 s (bands at 55 k-points) on 16 vCPUs (AMD EPYC), summing to 3.9 min.", "Gaussian-process model of a hybrid's correction to the bands, 3 runs: 1 to 2 s each on 4 vCPUs (AMD EPYC), summing to 4 s.", "HSE06+SOC single point with band energies, 5 runs (30 atoms, 16 k-points, bands at 6 k-points, light settings): 2.3 to 3.0 min each on 32 vCPUs (AMD EPYC), summing to 14 min.", "r²SCAN+SOC single point with band energies, 5 runs (30 atoms, 32 k-points, bands at 49 k-points): 90 s to 8.4 min each on 16 vCPUs (Intel Xeon), summing to 21 min.", "BoltzTraP2, band interpolation and Boltzmann transport, 3 runs (30 atoms, 46 bands): from 38 s (169 irreducible k-points) to 66 s (306 irreducible k-points) on 4 vCPUs (Intel Xeon), summing to 2.7 min.", "Together these used 14 vCPU-hours."]}}